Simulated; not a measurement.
{"material": "amorphous SiO₂/largely crystalline HfO₂ with an oxide layer of 75% Pm and 25% Pb", "family": "dipole layers between amorphous silica and largely crystalline hafnia", "design": {"dopant": "Pm", "codopant": "Pb", "share": 25}, "added_cations_1e14_per_cm2": {"Pb": 1.81, "Pm": 5.44}, "method": "Learned potentials made this structure. NEP89 quenched the two films, and PET-MAD relaxed them, and then, with every mass set to 25 u, melted the middle of the stack at 5000 K, held it at 3200 K for 4.5 ps, cooled it to 1400 K in 9 ps and then to 100 K, and relaxed it. r²SCAN in our DFT code at 500 eV (PAW, Γ point, dipole correction) then relaxed it for up to 12 steps, towards 0.12 eV/Å. Atoms tagged 0 stayed where the potentials put them, and those tagged 2 moved as one body. The undoped stacks' and crystalline oxides' values were calculated beforehand in our DFT code, with the same PAW files. A threshold shift is the vacuum step of a blank, which is the same stack with a layer of HfO₂, less this stack's. The learned potential is poor for open 4f shells, so it melted La in place of Pm, and only the DFT relaxation tells the two apart. There Pm is trivalent, with its 4f electrons held in the core, so their levels are left out of the gap.", "check_against_measurements": "This method missed its check: for six elements, differences between mean shifts were 0.32 V off, where 0.25 was allowed and predicting no change gives 0.44. That supports a large change's direction, and not its size. The other quantities are unchecked. No measured shift was compared for Pb. No measured shift was compared for Pm.", "limits": "There is no silicon channel, gate metal or fixed charge, and the layer was put at the interface by hand. The potentials have no explicit long-range electrostatics. PET-MAD's energies favour large dipoles more than r²SCAN's do, so it probably exaggerates differences between layers. The slab's free faces can set its gap. The melt's height is fixed by an assumed volume for each oxide, which the added thickness mostly repeats.", "note": "This is one small glass. Its step scatters from glass to glass by 0.6 to 1.2 V, depending on the layer, so only the mean of many is a prediction. A state's shares are as our DFT code divides it among the atoms, and another division would give other shares.", "caution": "Some of these results are doubtful; see the notes after them.", "zero_of_the_shifts": "The blank only adds HfO₂ to HfO₂, which should shift nothing, yet its vacuum step lies 0.26 ± 0.05 V from that of the stack with no layer, for an unknown cause. So the zero of these shifts is unsure by about that much, and those from the blank were mostly more negative than the measured ones.", "threshold_shift_of_all_cells_V": {"mean": -0.621, "standard_error": 0.069, "cells": 128, "mean_from_the_stack_with_no_layer": -0.356}, "r2SCAN": {"vacuum_step_hafnia_less_silica_eV": -0.231, "slab_gap_eV": 3.442, "highest_filled_state_shares": {"O": 0.95, "Si": 0.0, "Hf": 0.05, "Pb": 0.0, "Pm": 0.0}, "lowest_empty_state_shares": {"O": 0.42, "Si": 0.04, "Hf": 0.01, "Pb": 0.52, "Pm": 0.01}, "threshold_shift_V": -1.387, "largest_force_left_eV_per_angstrom": 0.086, "dopants": {"Pb": {"effective_coordination_number": 3.7, "oxygen_bond_angstrom": 2.365, "share_of_its_oxygens_on_Si": 0.88, "share_of_its_oxygens_on_Hf": 0.12}, "Pm": {"effective_coordination_number": 5.47, "oxygen_bond_angstrom": 2.379, "share_of_its_oxygens_on_Si": 0.48, "share_of_its_oxygens_on_Hf": 0.57}}, "Si_O_Si_bridges": 41, "oxygens_on_one_Si": 14, "O_O_bonds": 0}, "structure_from_the_learned_potentials": {"cell_angstrom": [10.5, 10.5, 29.0], "elements": "O O O O Si O Si O O O O O Si O O Si Si Si O Si Si O O O Si O Si O O Si O O O Si O O O O O Si Si O O Si O O O O O Si Si O O O O O O Si Si O Si O O O Si Si O O Si O O Si O O Hf Hf O O O O O O O O O Hf Hf O Hf O Hf Hf Hf Hf O O Hf O Hf O O O O O O O O Hf Hf O Hf Hf Hf O O O Hf O O O O O O Hf O Hf O O O O O O Hf Hf O O O Hf O O O O Hf Hf O Pb O O Pb O Pm O O O O Pm Pm Pm Pm Pm O O O", "tags": "1011000011011110101110010000111011011111000100010111010000001110010100101121121211222112121112222122121112122222112222212112111112122121111222121111111111111111111", "positions_angstrom": [[2.782, 6.715, 10.611], [8.443, 6.073, 7.656], [3.579, 1.571, 14.97], [4.174, 8.685, 9.454], [9.724, 2.888, 8.137], [2.887, 0.908, 7.842], [4.263, 3.494, 6.809], [10.034, 6.24, 5.646], [0.863, 9.12, 9.942], [10.335, 0.464, 11.432], [4.219, 4.968, 6.143], [9.49, 6.524, 10.01], [3.458, 1.774, 9.091], [2.743, 6.475, 13.404], [0.324, 3.04, 11.28], [7.697, 0.242, 5.667], [0.468, 9.472, 11.491], [8.454, 5.959, 6.023], [5.141, 9.601, 11.759], [1.901, 2.925, 11.619], [1.058, 0.258, 16.648], [3.634, 6.554, 8.004], [2.22, 6.694, 5.84], [1.616, 9.345, 12.6], [1.938, 1.7, 6.755], [7.77, 4.581, 5.432], [6.352, 8.117, 5.926], [4.83, 7.526, 5.782], [7.598, 4.593, 9.763], [5.1, 9.793, 10.173], [8.38, 2.28, 11.615], [3.028, 2.708, 6.053], [8.915, 8.895, 8.866], [8.795, 5.396, 9.078], [8.655, 2.882, 6.95], [9.349, 1.847, 9.343], [1.887, 3.64, 15.18], [8.313, 6.329, 12.361], [2.541, 2.114, 10.368], [9.774, 1.874, 10.935], [7.491, 9.409, 8.31], [9.236, 10.458, 5.223], [0.541, 7.594, 7.741], [2.223, 5.99, 11.949], [6.641, 9.567, 5.194], [3.904, 3.24, 8.402], [10.012, 4.357, 8.772], [6.656, 9.831, 9.632], [6.643, 8.289, 7.509], [4.017, 7.04, 9.537], [7.285, 1.596, 12.681], [5.363, 6.372, 10.038], [7.672, 0.173, 7.301], [0.582, 6.194, 12.114], [0.144, 10.117, 7.508], [0.609, 8.67, 5.34], [5.844, 3.1, 6.638], [0.024, 8.908, 8.589], [0.727, 7.261, 6.14], [7.322, 1.73, 5.115], [9.641, 6.765, 11.585], [0.902, 1.204, 15.258], [2.53, 4.389, 11.775], [1.306, 0.767, 5.583], [0.179, 10.134, 5.878], [2.11, 2.16, 14.643], [0.671, 2.4, 7.556], [5.91, 1.906, 11.909], [3.73, 6.478, 6.407], [7.495, 7.1, 5.38], [4.612, 0.801, 9.668], [7.357, 3.101, 6.021], [7.381, 8.72, 19.721], [4.879, 8.993, 20.283], [7.277, 7.236, 23.457], [0.81, 3.661, 19.796], [10.387, 5.896, 15.772], [8.425, 1.986, 23.885], [5.388, 6.911, 12.977], [8.751, 3.737, 22.072], [5.097, 1.857, 20.142], [10.204, 5.424, 20.264], [3.175, 5.482, 23.883], [0.778, 3.733, 21.879], [0.738, 8.985, 23.838], [5.524, 9.106, 16.484], [8.937, 2.183, 18.33], [8.426, 8.984, 23.885], [5.91, 3.97, 19.581], [6.026, 3.738, 21.872], [4.485, 6.519, 14.693], [3.722, 1.729, 18.559], [0.479, 7.194, 19.706], [7.278, 3.736, 23.459], [3.181, 8.989, 23.882], [5.985, 8.987, 23.826], [4.617, 8.988, 22.352], [2.468, 2.621, 19.706], [9.869, 8.986, 22.363], [3.18, 1.986, 23.881], [8.984, 8.255, 14.77], [3.497, 3.736, 22.064], [7.806, 1.971, 16.685], [5.299, 4.78, 15.058], [10.104, 8.928, 20.228], [3.501, 7.236, 22.072], [4.761, 3.345, 17.958], [4.616, 1.988, 22.352], [7.28, 0.235, 23.458], [0.736, 1.987, 23.84], [9.868, 1.987, 22.364], [2.03, 3.734, 23.462], [6.146, 0.011, 19.804], [0.021, 3.458, 17.771], [8.75, 7.239, 22.067], [5.98, 5.487, 23.829], [2.03, 7.236, 23.463], [6.027, 7.234, 21.87], [0.779, 7.239, 21.878], [4.536, 5.646, 20.053], [3.5, 0.239, 22.065], [2.235, 7.777, 19.035], [5.03, 7.578, 17.971], [2.035, 0.236, 23.464], [3.935, 8.564, 15.235], [6.04, 7.269, 19.767], [6.87, 5.684, 18.914], [10.028, 2.188, 20.131], [5.119, 0.158, 18.007], [0.733, 5.49, 23.83], [5.982, 10.403, 15.041], [8.423, 5.489, 23.882], [4.614, 5.486, 22.354], [3.38, 6.431, 18.335], [5.984, 1.989, 23.826], [1.75, 5.193, 18.609], [2.86, 6.072, 16.399], [1.183, 4.77, 16.63], [7.983, 0.568, 19.171], [8.753, 0.236, 22.072], [0.779, 0.235, 21.883], [6.028, 0.235, 21.872], [8.973, 9.37, 18.619], [9.864, 5.489, 22.358], [2.074, 2.053, 12.986], [6.71, 2.399, 9.763], [2.266, 0.862, 17.495], [9.768, 8.398, 11.892], [6.138, 5.169, 11.688], [7.453, 2.301, 14.108], [0.788, 7.752, 14.539], [10.08, 0.356, 17.44], [9.737, 7.514, 18.108], [1.174, 9.271, 16.106], [7.829, 0.084, 12.91], [3.817, 10.142, 13.539], [5.731, 2.686, 15.641], [8.224, 6.739, 16.467], [7.194, 8.335, 13.106], [8.448, 0.298, 15.276], [7.602, 9.104, 17.046], [7.607, 3.243, 19.22], [6.251, 7.461, 15.427]]}, "structure_after_r2SCAN": {"cell_angstrom": [10.5, 10.5, 29.0], "elements": "O O O O Si O Si O O O O O Si O O Si Si Si O Si Si O O O Si O Si O O Si O O O Si O O O O O Si Si O O Si O O O O O Si Si O O O O O O Si Si O Si O O O Si Si O O Si O O Si O O Hf Hf O O O O O O O O O Hf Hf O Hf O Hf Hf Hf Hf O O Hf O Hf O O O O O O O O Hf Hf O Hf Hf Hf O O O Hf O O O O O O Hf O Hf O O O O O O Hf Hf O O O Hf O O O O Hf Hf O Pb O O Pb O Pm O O O O Pm Pm Pm Pm Pm O O O", "tags": "1011000011011110101110010000111011011111000100010111010000001110010100101121121211222112121112222122121112122222112222212112111112122121111222121111111111111111111", "positions_angstrom": [[2.647, 6.803, 10.54], [8.443, 6.073, 7.656], [3.454, 1.958, 15.032], [4.239, 8.638, 9.502], [9.724, 2.888, 8.137], [2.887, 0.908, 7.842], [4.263, 3.494, 6.809], [10.034, 6.24, 5.646], [0.87, 9.218, 9.919], [10.26, 0.561, 11.423], [4.219, 4.968, 6.143], [9.465, 6.564, 10.017], [3.439, 1.783, 9.094], [2.645, 6.703, 13.305], [0.258, 3.114, 11.268], [7.697, 0.242, 5.667], [0.459, 9.604, 11.457], [8.454, 5.959, 6.023], [5.146, 9.729, 11.78], [1.845, 3.043, 11.564], [0.835, 0.552, 16.534], [3.634, 6.554, 8.004], [2.22, 6.694, 5.84], [1.615, 9.555, 12.566], [1.938, 1.7, 6.755], [7.77, 4.581, 5.432], [6.352, 8.117, 5.926], [4.83, 7.526, 5.782], [7.601, 4.645, 9.779], [5.102, 9.812, 10.185], [8.27, 2.398, 11.504], [3.028, 2.708, 6.053], [8.914, 8.891, 8.86], [8.808, 5.417, 9.087], [8.655, 2.882, 6.95], [9.319, 1.858, 9.32], [1.604, 3.925, 15.015], [8.21, 6.591, 12.353], [2.504, 2.193, 10.344], [9.695, 1.957, 10.912], [7.491, 9.409, 8.31], [9.236, 10.458, 5.223], [0.541, 7.594, 7.741], [2.11, 6.112, 11.904], [6.641, 9.567, 5.194], [3.904, 3.24, 8.402], [10.012, 4.357, 8.772], [6.655, 9.832, 9.634], [6.643, 8.289, 7.509], [3.972, 7.005, 9.555], [7.15, 1.8, 12.591], [5.213, 6.171, 10.063], [7.672, 0.173, 7.301], [0.48, 6.271, 12.118], [0.144, 10.117, 7.508], [0.609, 8.67, 5.34], [5.844, 3.1, 6.638], [0.024, 8.908, 8.589], [0.727, 7.261, 6.14], [7.322, 1.73, 5.115], [9.577, 6.9, 11.586], [0.78, 1.423, 15.095], [2.45, 4.512, 11.745], [1.306, 0.767, 5.583], [0.179, 10.134, 5.878], [1.976, 2.439, 14.59], [0.671, 2.4, 7.556], [5.758, 2.07, 11.831], [3.73, 6.478, 6.407], [7.495, 7.1, 5.38], [4.56, 0.789, 9.677], [7.357, 3.101, 6.021], [7.085, 9.194, 19.448], [4.603, 9.478, 20.011], [6.996, 7.724, 23.195], [0.515, 4.201, 19.532], [10.219, 6.35, 15.494], [8.144, 2.474, 23.623], [5.338, 7.126, 12.795], [8.47, 4.225, 21.81], [4.749, 2.316, 19.875], [9.9, 5.917, 20.017], [2.894, 5.97, 23.62], [0.496, 4.221, 21.617], [0.457, 9.473, 23.575], [5.304, 9.558, 16.263], [8.675, 2.651, 18.12], [8.145, 9.472, 23.623], [5.65, 4.463, 19.288], [5.745, 4.226, 21.61], [4.398, 6.86, 14.496], [3.479, 2.228, 18.249], [0.234, 7.667, 19.45], [6.996, 4.224, 23.196], [2.9, 9.478, 23.619], [5.704, 9.475, 23.564], [4.336, 9.476, 22.09], [2.279, 3.391, 19.212], [9.588, 9.474, 22.101], [2.899, 2.474, 23.619], [8.934, 8.744, 14.6], [3.215, 4.224, 21.802], [7.55, 2.374, 16.504], [5.14, 5.101, 14.828], [9.844, 9.406, 19.984], [3.22, 7.725, 21.81], [4.649, 3.752, 17.611], [4.335, 2.476, 22.089], [6.999, 0.723, 23.196], [0.455, 2.476, 23.578], [9.587, 2.475, 22.102], [1.749, 4.223, 23.2], [5.863, 0.496, 19.549], [-0.274, 3.961, 17.528], [8.468, 7.727, 21.805], [5.699, 5.975, 23.567], [1.749, 7.724, 23.2], [5.746, 7.723, 21.608], [0.498, 7.727, 21.616], [4.23, 6.137, 19.758], [3.219, 0.727, 21.803], [2.009, 8.315, 18.873], [4.747, 8.063, 17.686], [1.754, 0.724, 23.201], [3.768, 8.986, 14.932], [5.751, 7.756, 19.507], [6.585, 6.17, 18.662], [9.806, 2.669, 19.879], [4.907, 0.627, 17.713], [0.451, 5.978, 23.568], [5.749, 10.894, 14.833], [8.142, 5.977, 23.619], [4.333, 5.974, 22.092], [3.077, 6.954, 18.109], [5.703, 2.477, 23.563], [1.348, 5.843, 18.351], [2.615, 6.517, 16.151], [0.948, 5.198, 16.39], [7.725, 1.043, 18.969], [8.472, 0.724, 21.81], [0.498, 0.723, 21.62], [5.747, 0.723, 21.61], [8.702, 9.842, 18.424], [9.583, 5.977, 22.095], [2.098, 2.188, 12.936], [6.624, 2.592, 9.686], [1.953, 1.216, 17.447], [9.773, 8.527, 11.839], [6.14, 5.273, 11.848], [7.332, 2.604, 13.957], [0.843, 8.143, 14.466], [9.799, 0.741, 17.177], [9.469, 8.0, 17.88], [1.024, 9.534, 16.121], [7.691, 0.3, 12.865], [3.816, 10.632, 13.387], [5.597, 3.01, 15.465], [8.175, 7.327, 16.165], [7.118, 8.577, 12.999], [8.218, 0.644, 15.157], [7.364, 9.59, 16.782], [7.353, 3.724, 19.004], [6.135, 7.905, 15.173]]}, "notes_on_the_results": {"known_limit": "Where our DFT code holds a lanthanide's 4f shell in the core, it uses pslibrary's PAW files with an added f projector. That projector was set by agreement with VASP, so a repeat in VASP isn't wholly independent. "}, "run_times": ["melt and quench of 2 cells with the learned potential PET-MAD, 64 runs (163 atoms): 2,333 to 4,987 s each on 4 vCPUs (AMD EPYC, Intel Xeon).", "r²SCAN relaxation in our DFT code, 128 runs (163 atoms): 156 to 1,598 s each on 16 vCPUs (AMD EPYC, Intel Xeon).", "HSE06 single point in our DFT code, 4 runs (163 atoms): 1,265 to 1,348 s each on 16 vCPUs (AMD EPYC, Intel Xeon)."]}